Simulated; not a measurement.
{"formula": "Sr2CuO2Br", "space_group": "R-3m", "property": "point defect", "of": {"defect": "Mg on Cu's site"}, "method": {"name": "r²SCAN supercell at one k-point, searched from several starting structures in PBEsol, corrected for its size, and set against HSE06's band edges", "program": "VASP 6.6.1, with our DFT code for the band edges and the permittivity, and pydefect 0.10.1 for the correction"}, "notes": ["Charges from +1 to −1 were calculated, in a supercell of 48 atoms whose images lie 10.7 Å apart. There, at one mean-value k-point, away from Γ, VASP relaxed nine defect structures with PBEsol, and then, with r²SCAN, the best at each charge that the defect held. A relaxation stops, often at its first step in the second functional, once it is predicted to gain under 4 meV more in the first or 8 meV in the second, and that gain is counted. One that runs out of steps may have up to 50 meV left. The size correction (after Kumagai and Oba) uses a static permittivity of 7.4.", "Br₂ and O₂ are taken as no richer than at 1000 K and 1 bar, and all else is at 0 K.", "The remaining notes are on the crystal's structure and ground state.", "r²SCAN puts Cu's and Ag's filled d levels too high, so such a compound's gap is typically 0.8 to 1.5 eV too narrow, and can close."], "caution": "Some of these results are doubtful; see the notes after them.", "structure": {"cell": {"a": 4.043, "c": 28.322}, "sites": [["Sr", "6c", 0, 0, 0.2475], ["Cu", "3a", 0, 0, 0], ["O", "6c", 0, 0, 0.0633], ["Br", "3b", 0, 0, 0.5]], "relaxed_in": "r²SCAN", "starting_structure": "a measured one from the Crystallography Open Database"}, "values": {"host_band_gap_eV": 4.18, "stable_charges": null, "transition_levels": [{"charges": "+1/0", "above_valence_band_eV": null, "below_conduction_band_eV": null}, {"charges": "0/-1", "above_valence_band_eV": null, "below_conduction_band_eV": null}], "formation_energy_with_fermi_level_at_valence_band_top_eV": {"+1": 0.58, "0": null, "-1": 7.07}, "formation_energy_with_fermi_level_in_mid_gap_eV": null, "growth_for_these_energies": {"favours_the_defect": "most", "chemical_potentials_from_elements_at_0_K_eV": {"Mg": -3.89, "Cu": 0.0}, "in_equilibrium_with": ["elemental Cu", "solid SrO from the Materials Project", "solid Sr₄OBr₆ from the Materials Project", "solid MgO from the Materials Project"]}, "unpaired_electrons": {"+1": 0, "0": 1, "-1": 0}}, "ground_state": {"method": "r²SCAN", "program": "our DFT code", "energy_above_hull_meV_per_atom": 0, "magnetic_order": "none"}, "notes_on_the_results": {"notes": ["Aligned by the mean electrostatic potential, HSE06's valence-band top lies 1.10 eV below r²SCAN's, and its conduction-band bottom 0.23 eV above r²SCAN's, whose gap is 2.85 eV with the supercell's settings. Unless it is said below, a deep level stays put while those edges move, so its depth changes by that edge's shift.", "The charges' crossing (+1/−1) lies 3.25 eV above the valence-band top.", "At a charge of +1, it has 2 O at 1.87 Å, where Cu had 2 O at 1.79 Å, and lies 0.8 Å off the site. At a charge of −1, it has 2 O at 1.92 Å, where Cu had 2 O at 1.79 Å, and lies 0.5 Å off the site. At a charge of 0 the defect has the localised electron. 32% of its orbital is on one Cu, with 19% in all on two O and 9% on one Mg nearby. The Cu's 2 bonds to O, of 1.80 Å, lengthen by 0.06 Å. The angle between those two bonds closes from 170° to 155°.", "The following capture's numbers are only for information, and aren't settled, since the energy of one of its two charges isn't. At a charge of 0 the defect can capture a hole from the valence-band top, which frees 2.35 eV. The atoms then move, by 3.1 amu^½ Å in mass-weighted distance, and give 0.66 eV to phonons, so the emission peaks at 1.69 eV. Of that relaxation, 0.24 eV is the correction for the cell's size, mostly for the ions' polarisation beyond it. The motion and its forces are only those within the cell. By the forces that set off that motion, the phonons' mean energy is 51 meV, and so the Huang–Rhys factor is 13. That makes the band 0.43 eV wide at half its height in the cold, and 0.49 eV at 300 K. The two states' parabolas cross 1.1 eV up, which is the classical barrier to capture without light. Any error in HSE06's gap passes into these energies.", "At a charge of 0 the electron is loosely trapped. In our tests such ones came out up to 1.1 eV deeper than in HSE06, so that charge's energy and levels aren't settled. That charge may be the lowest in mid-gap, so the energy there isn't settled.", "These numbers aren't settled, and are only for information. The charges that came out stable are +1, 0 and −1. With the Fermi level at the valence-band top, the formation energy came out at 2.93 eV at a charge of 0. A localised carrier's energy is from an orbital of the distorted cell without it, and moves with its band edge from r²SCAN to HSE06. Counted from the valence-band top, the runs put the level (+1/0) at 2.35 eV and the level (0/−1) at 4.15 eV. In mid-gap the formation energy came out at 2.67 eV.", "Only the nearest neighbours are listed, so longer bonds may be left out. HSE06 often makes so wide a gap too narrow, by a few tenths of an eV or, in the widest, by over 2 eV, so levels may lie further from one edge or both than is given, and one just inside the true gap may be missed. The edges' error also passes into the formation energies of charged states, and of those with a shallow or localised carrier."], "on_the_method": {"known_error": "Twenty donors' levels were 0.15 eV from measured ones on average, but the seven deeper than 0.1 eV were 0.4 off and the worst 1.4; formation energies were 0.5 eV off for Schottky and Frenkel pairs, nearly all in halides, and a like calculation of neutral oxygen vacancies was 0.8 eV off."}}, "run_times": {"this_property": ["Our DFT code, r²SCAN single point (6 atoms, 100 k-points): 4 s on 4 vCPUs (AMD EPYC).", "Our DFT code, HSE06 single point with band energies (6 atoms, 100 k-points, bands at 1 k-point): 21 s on 16 vCPUs (AMD EPYC).", "Our DFT code, r²SCAN single point with band energies (6 atoms, 144 k-points, bands at 4 k-points): 4 s on 4 vCPUs (AMD EPYC).", "Our DFT code, r²SCAN DFPT Γ-point phonons, permittivity and Born charges with their ground state (6 atoms, 121 k-points, further k-points of its own for the field's response): 15 s on 16 vCPUs (AMD EPYC).", "pydefect, finite-size charge corrections, 17 runs: 2 to 3 s each on 4 vCPUs (AMD EPYC), summing to 44 s.", "Its runs, timed or not, include those on the perfect crystal, and any on an element, but not those behind its hull of competing phases."]}}